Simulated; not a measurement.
{"formula": "CdThV2O8", "space_group": "I-4m2", "property": "relaxed structure and formation energy", "method": {"name": "r²SCAN", "program": "our DFT code", "known_error": "On oxides and halides in our tests, it missed measured formation enthalpies by 0.07 eV per atom and volumes by 1% on average. Its competing phases and elements may have used any of our builds. Put on one zero, their energies agreed within 0.13 meV per atom in nine of ten, but about one magnetic run in fifty ended in another state."}, "notes": ["A learned potential took the relaxation's first steps, and DFT finished it. No distortion of lower symmetry was looked for, except any that an order of spins or orbitals brings, so the crystal may be unstable against one.", "The values with spin–orbit coupling rest on a further run, with no atom moved. All the others leave it out. In our tests on ThN and ThTe, the coupling raised the formation energy by 0.01 eV per atom in our DFT code, but by 0.06 and 0.03 in VASP.", "The hull is built from a list of measured and predicted phases of these elements, in the same method. Most of those were relaxed by a learned potential and then loosely by DFT, which in a few left the potential's cell as it was.", "In our tests the cohesive energies of 22 transition metals missed by 0.4 eV per atom on average, and a compound carries its elements' errors in proportion.", "In our tests the cohesive energies of Th to Cm missed by up to 1 eV per atom.", "A label such as V1 counts that element's sites, in the structure's order.", "The formation energy is relative to hcp Cd, fcc Th, bcc V and O₂ molecules.", "Our list of phases has no other structure of this formula, so none was compared.", "Thorium has no stable isotope, so this crystal is radioactive.", "In our tests on thirteen oxides of pentavalent V, the gap in r²SCAN was from 13% narrower than the measured one to 30% wider, and more often wider."], "structure": {"cell": {"a": 7.204, "c": 6.465}, "sites": [["Cd", "2a", 0, 0, 0], ["Th", "2c", 0, 0.5, 0.25], ["V", "2b", 0, 0, 0.5], ["V", "2d", 0, 0.5, 0.75], ["O", "8i", 0.1859, 0, 0.6632], ["O", "8i", 0.3183, 0, 0.0785]], "relaxed_in": "r²SCAN", "before_relaxation": {"source": "a calculated one, made by putting other elements into a structure from the Materials Project or the Crystallography Open Database and relaxing it with the learned potential PET-OMat", "space_group": "I-4m2", "cell": {"a": 7.294, "c": 6.551}, "sites": [["Cd", "2a", 0, 0, 0], ["Th", "2c", 0, 0.5, 0.25], ["V", "2b", 0, 0, 0.5], ["V", "2d", 0, 0.5, 0.75], ["O", "8i", 0.1884, 0, 0.6629], ["O", "8i", 0.3184, 0, 0.0757]]}}, "values": {"formation_energy_eV_per_atom": -2.809, "energy_above_hull_meV_per_atom": 0, "cohesive_energy_eV_per_atom": 6.07, "band_gap_eV": 3.48, "gap_is_direct": true, "least_direct_gap_eV": 3.48, "density_g_per_cm3": 5.68, "volume_Å3_per_atom": 13.98, "magnetic_order": "none", "formation_energy_with_spin_orbit_eV_per_atom": -2.809, "band_gap_with_spin_orbit_eV": 3.49, "least_direct_gap_with_spin_orbit_eV": 3.49, "dimensions_of_bonding": 3, "is_polar": false, "nearest_neighbours_Å": {"V–O": 1.7, "Th–O": 2.33, "Cd–O": 2.35}, "neighbours": {"Cd": "8 O (4 at 2.35 and 4 at 2.56 Å)", "Th": "8 O (4 at 2.33 and 4 at 2.49 Å) [distorted ThO₈ triangular dodecahedron]", "V1": "4 O at 1.70 Å [VO₄ tetrahedron, angles 104 to 113°]", "V2": "4 O at 1.72 Å [VO₄ tetrahedron, angles 99 to 115°]", "O1": "1 V at 1.70 Å, 1 Th at 2.33 Å and 1 Cd at 2.56 Å", "O2": "1 V at 1.72 Å, 1 Cd at 2.35 Å and 1 Th at 2.49 Å"}, "shortest_distances_of_other_pairs_Å": {"Cd–V": 3.23, "Th–V": 3.23, "Cd–Th": 3.95, "V–V": 3.95}, "lowest_mixture_of_other_formulas": [{"formula": "Cd2V2O7", "space_group": "C2/m", "share_of_atoms": 0.458, "formation_energy_eV_per_atom": -2.172, "structure_is_from": "the Materials Project"}, {"formula": "ThV2O7", "space_group": "Pnma", "share_of_atoms": 0.417, "formation_energy_eV_per_atom": -3.035, "structure_is_from": "the Materials Project"}, {"formula": "ThO2", "space_group": "Fm-3m", "share_of_atoms": 0.125, "formation_energy_eV_per_atom": -4.194, "structure_is_from": "the Materials Project"}], "energy_above_that_mixture_meV_per_atom": -25}, "notes_on_the_results": {"notes": ["Through its 8 O, Cd shares edges with 4 Th and 2 V, and corners with 4 V. Through its 8 O, Th shares edges with 4 Cd and 2 V, and corners with 4 V. Through its 4 O, V1 shares edges with 2 Cd, and corners with 4 Th. Through its 4 O, V2 shares edges with 2 Th, and corners with 4 Cd.", "The relaxed crystal is itself among the listed phases, one built by analogy with a form of CaCeV₂O₈.", "No moments survive from a start with parallel spins.", "The band gap is direct, at Γ."]}, "run_times": {"relaxation_and_ground_state": ["Our DFT code, r²SCAN single point, 3 runs (12 atoms): from 8 s (6×6×6 k-mesh) to 22 s (4×4×4 k-mesh, spin-polarised) on 4 vCPUs, summing to 41 s.", "Our DFT code, r²SCAN relaxation (12 atoms, 4×4×4 k-mesh, 6 steps): 22 s on 4 vCPUs (Intel Xeon).", "Our DFT code, r²SCAN single point with band energies, 2 runs (12 atoms, 4×4×4 k-mesh): 15 s (bands at 4 k-points) and 20 s (bands at 60 k-points) on 4 vCPUs (Intel Xeon).", "Our DFT code, r²SCAN+SOC single point with band energies (12 atoms, 32 k-points, bands at 8 k-points): 32 s on 4 vCPUs (Intel Xeon).", "Together these used 8.7 vCPU-minutes."]}}